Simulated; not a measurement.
{"step": "Ti(N(CH3)2)N* → Ti(N(CH3)2)* + N*", "face": "TiN(100)", "about": "Part of a network of reactions for the thermal atomic layer deposition of TiN on itself. The slab was cut from the crystal at rev-vdW-DF2's lattice (a = 4.230 Å), and is 6.4 Å thick, with its lowest 50% of atoms held and N and Ti outermost. In rev-vdW-DF2 it had the lowest surface energy of 6 endings with the film's own formula, of 6 low-index faces that aren't polar, each in its smallest cell. In rev-vdW-DF2's tests of this slab with Cl, CO and an adatom, a finer k-mesh than the energies' moved an energy of adsorption by up to 0.03 eV (1.4%), a wider cell (where the site was the same) by 0.010 eV (0.5%), and more held layers by 0.12 eV (6.2%), where the percentages are of those energies' mean size. Its low work function can bring the program's warning of density in the vacuum, but 7.5 Å more vacuum moved the energies of NH₃, NH₂ and Br by under 0.001 eV (0.1% of their binding). Vibrations are taken on a rigid slab, so by the reduced mass the stretch of a bond to one of its N, other than H's, can be a quarter or more too low.", "method": "Plane-wave PAW DFT in our DFT code. rev-vdW-DF2 made the structures and vibrations, from starts that learned potentials proposed, and r²SCAN+rVV10, optB88-vdW and RPBE are single points on those structures. optB88-vdW is close kin to rev-vdW-DF2, so their agreement shows little, and RPBE has no dispersion, so it binds large fragments too weakly. A star marks what is adsorbed. Each fragment is alone in its cell on a clean face, where a film that grows is crowded and rough. Energies are electronic, with no zero-point energy unless they say so. The slab is Ti48N48, with its lowest 48 atoms held, in a cell of 1.07 nm² by 25 Å, with a dipole correction. Its k-mesh is 2×2 shifted for structures and 3×3 for energies, which are extrapolated from a Gaussian smearing of 0.2 eV. Each energy had a search for lower electronic states. rev-vdW-DF2's also tested for a magnet, and the other methods have spin only where it found one. Wavenumbers are with the slab held still, so by the reduced mass the stretch of a bond to one of its atoms is too low, by up to about half where that atom is much the lighter. Reactants and products are each at their lowest found, and apart, from runs that aren't among those timed here. Atoms count as bonded within 1.22 times the sum of their covalent radii plus 0.1 Å, and hollows of different stacking aren't told apart.", "search": "The learned potential PET-MAD began 18 scans and 40 guesses with the bonds half made, and refined the lowest, which it also tried at 24 other places. Another learned potential climbed from 32 copies of the lowest tops. DFT tried 4 of the lowest paths, and a lower one may exist. Moves between sites and conformers are taken to be faster than the step. One calculator jumped between all these structures, which is the likely cause of any warning on its trajectory's energy.", "known_errors": ["Against 15 barriers of small molecules on Ru, Rh, Ir and NiAl, derived from measurements (three are those of functionals that match molecular beams, one of them RPBE), the mean absolute error was 0.41 eV (46% of the mean size) in rev-vdW-DF2, 0.50 (55%) in r²SCAN+rVV10, 0.35 (39%) in optB88-vdW and 0.16 (18%) in RPBE. On average rev-vdW-DF2 put the 7 from the gas 0.56 eV (77%) too low, the 5 splittings on the surface 0.29 eV (31%) too low and the 3 recombinations 0.28 eV (22%) too high. In rev-vdW-DF2, 29 differences between them of over 0.2 eV (0.87 on average) were 58% off, and 86% had the right sign. So rev-vdW-DF2 missed our pass mark (0.2 eV and 25%, with differences under 50% off and 85% right in sign). RPBE met it. Trends between faces are barely tested. No measured case had a halogen, a precursor or a large ligand, or was on Mo or a silicide.", "In all 26 whole reactions that were checked against tabulated enthalpies (of metal halides, carbonyls and RuO₄), all four methods put the way from the gaseous precursor to the film too far uphill, by a mean 1.6 to 1.9 eV a molecule (47% to 57% of the mean size). Their spread doesn't show this error, and how it's shared among the steps is unknown.", "A random 162 steps were searched again on PET-MAD alone, about three times as hard and from another seed. In rev-vdW-DF2 its top was over 0.1 eV lower (about 14% of a typical barrier) in 24, and that much higher in 11. Only 10 of the lower ones were converged saddles that lead to the products, and those were at most 0.5 eV lower.", "As a test of the program alone, VASP made r²SCAN+rVV10 single points on the same structures for 1099 steps of smaller fragments without spin. Its barriers differed from our DFT code's by a mean 0.004 eV (0.6% of their mean size), and by at most 0.03."], "outcome": "The top is a saddle that was converged on DFT's forces, with a negative curvature along its mode. DFT relaxations from its two sides gave the structures before and after it. Those could stop at 0.05 eV/Å, so either may be a shelf and no true minimum.", "top_above_the_reactants_eV": {"rev-vdW-DF2": 3.22, "r²SCAN+rVV10": 3.39, "optB88-vdW": 3.3, "RPBE": 3.34, "range": "0.17 eV, 5% of their mean size (0.17 eV without RPBE)"}, "reaction_energy_eV": {"rev-vdW-DF2": 3.05, "r²SCAN+rVV10": 3.13, "optB88-vdW": 3.13, "RPBE": 3.11, "range": "0.08 eV, 3% of their mean size (0.08 eV without RPBE)", "signs": "agree"}, "rates": {"about": "By transition-state theory, at kT/h over the highest in free energy of the top and the two sides, with no tunnelling, diffusion or count of equivalent paths. Where two fragments meet, a constant is per site, and is to be multiplied by both coverages. The adsorbate's atoms vibrate harmonically on a rigid slab, with imaginary modes and those under 50 cm⁻¹ raised to that, which understates the entropy of what is loosely bound.", "°C": [200, 300, 400], "forward": {"rev-vdW-DF2_zero_point_change_to_the_top_eV": -0.06, "rev-vdW-DF2_prefactor_over_the_top_at_300_°C_per_s": "2.8e+13", "log10_rate_constant_per_s": {"rev-vdW-DF2": [-20.3, -14.4, -10.2], "r²SCAN+rVV10": [-22.2, -15.9, -11.5], "optB88-vdW": [-21.2, -15.1, -10.8], "RPBE": [-21.6, -15.4, -11.1], "range": [1.9, 1.5, 1.3], "range_without_RPBE": [1.9, 1.5, 1.3]}}, "backward": {"rev-vdW-DF2_zero_point_change_to_the_top_eV": -0.03, "rev-vdW-DF2_prefactor_over_the_top_at_300_°C_per_s": "1.0e+13", "log10_rate_constant_per_s": {"rev-vdW-DF2": [11.5, 11.8, 12.0], "r²SCAN+rVV10": [10.5, 11.0, 11.3], "optB88-vdW": [11.4, 11.8, 12.0], "RPBE": [10.8, 11.2, 11.5], "range": [1.0, 0.8, 0.7], "range_without_RPBE": [1.0, 0.8, 0.7]}}}, "in_rev-vdW-DF2": {"apart": {"Ti(N(CH3)2)N*": "Ti to 1 N and 4 Ti; N to 1 Ti (×2)", "Ti(N(CH3)2)*": "Ti to 1 N and 4 Ti; N to 1 Ti", "N*": "N to 1 N and 2 Ti"}, "along_the_path": {"before": {"eV_against_the_top_on_the_structures_mesh": -1.7, "parting_Ti1–N11_Å": 1.9, "bonded": "Ti to 1 N and 4 Ti; N to 1 Ti; N to 1 N and 2 Ti"}, "top": {"eV_against_the_top_on_the_structures_mesh": 0.0, "parting_Ti1–N11_Å": 3.36, "bonded": "Ti to 1 N and 4 Ti; N to 1 Ti; N to 1 N and 2 Ti"}, "after": {"eV_against_the_top_on_the_structures_mesh": -0.1, "parting_Ti1–N11_Å": 3.82, "bonded": "Ti to 1 N and 4 Ti; N to 1 Ti; N to 1 N and 2 Ti"}}, "at_the_top": {"bonds_to_the_slab_Å": {"Ti1–N(s)": [1.88], "Ti1–Ti(s)": [2.79, 2.86, 3.03, 3.14], "N6–Ti(s)": [2.29], "N11–N(s)": [1.37], "N11–Ti(s)": [2.15, 2.3]}, "own_bonds_Å": {"Ti1–N6": 2.03, "C2–N6": 1.47, "N6–C7": 1.47}, "bader_charge_e": -0.47, "bader_charges_e": {"Ti1": 0.94, "C2": 0.29, "N6": -1.17, "C7": 0.32, "N11": -0.78}, "work_function_eV": {"clean": 3.17, "with_it": 3.06}, "d_band_centre_of_the_bonded_atoms_when_clean_eV": 0.79, "moment_of_the_cell_μB": 0.72, "largest_move_of_a_slab_atom_Å": 0.18, "wavenumbers_cm-1": "101i 76 83 96 128 174 219 221 231 258 270 330 382 502 736 886 1023 1056 1102 1104 1202 1368 1390 1409 1422 1439 1452 2826 2832 2892 2896 2967 3011", "structure_Å": "Ti1 0.00 0.00 1.87; C2 -0.39 -2.70 2.90; H3 -0.26 -3.77 2.65; H4 -0.36 -2.61 4.00; H5 -1.39 -2.39 2.54; N6 0.66 -1.89 2.26; C7 1.95 -2.19 2.89; H8 2.73 -1.52 2.50; H9 1.90 -2.07 3.99; H10 2.25 -3.24 2.69; N11 -2.52 2.09 1.13; Ti(s) -0.10 2.30 -0.10; Ti(s) 2.38 0.55 -0.09; Ti(s) -1.92 -0.45 -0.09; Ti(s) 0.69 -2.02 -0.02; N(s) 0.21 0.12 0.01; Ti(s) -4.36 1.39 -0.07; Ti(s) -2.69 3.87 -0.07; N(s) -2.23 1.75 -0.16"}}, "run_times": ["a search for a fragment's poses with the learned potential PET-MAD (107 atoms): 1,141 s on 16 vCPUs (Intel Xeon).", "a search for a step's saddles with the learned potential PET-MAD (107 atoms): 1,930 s on 16 vCPUs (AMD EPYC).", "rev-vdW-DF2 search for a saddle and its ends in our DFT code, with the learned potential PET-MAD choosing the steps, 2 runs (107 atoms): 821 to 4,037 s each on 16 vCPUs (AMD EPYC, Intel Xeon).", "rev-vdW-DF2 relaxation of a slab in our DFT code (96 atoms): 72 s on 16 vCPUs (Intel Xeon).", "rev-vdW-DF2 single point on a slab in our DFT code, with a search for lower electronic states, 2 runs (96 atoms): 53 to 339 s each on 16 vCPUs (AMD EPYC, Intel Xeon).", "r²SCAN+rVV10 single point on a slab in our DFT code, with a search for lower electronic states (96 atoms): 141 s on 16 vCPUs (AMD EPYC).", "optB88-vdW single point on a slab in our DFT code, with a search for lower electronic states (96 atoms): 53 s on 16 vCPUs (AMD EPYC).", "RPBE single point on a slab in our DFT code, with a search for lower electronic states (96 atoms): 125 s on 16 vCPUs (Intel Xeon).", "searches for saddles and their ends with a learned potential, and not DFT (107 atoms): 12 s on one shared H100.", "rev-vdW-DF2 single point on a slab in our DFT code, with a search for lower electronic states (107 atoms): 257 s on 32 vCPUs (Intel Xeon).", "r²SCAN+rVV10 single point on a slab in our DFT code, with a search for lower electronic states (107 atoms): 1,698 s on 32 vCPUs (Intel Xeon).", "optB88-vdW single point on a slab in our DFT code, with a search for lower electronic states (107 atoms): 359 s on 32 vCPUs (AMD EPYC).", "RPBE single point on a slab in our DFT code, with a search for lower electronic states (107 atoms): 211 s on 32 vCPUs (Intel Xeon).", "rev-vdW-DF2 force constants of an adsorbate by finite differences in our DFT code, 2 runs (107 atoms): 715 to 1,998 s each on 16 vCPUs (AMD EPYC)."]}